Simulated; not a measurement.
{"formula": "Bi2MgTiO6", "space_group": "R3", "property": "band gap", "method": {"name": "HSE06, without phonons or spin–orbit coupling, but for the values that name the coupling", "program": "dft"}, "notes": ["HSE06's band edges were sought on its k-mesh, at points where the ground state's bands lie at or near their edges, and where its own levels pointed to a narrower gap. So a place that symmetry doesn't fix is usually taken from those bands, and is only rough.", "The change that spin–orbit coupling makes to the gap is from HSE06 made self-consistent with it.", "Coordinates of k are in the reciprocal axes of the conventional cell."], "values": {"band_gap_eV": 4.01, "gap_type": "indirect", "valence_top_at": "near k = (0.33, −0.22, 0.89)", "conduction_bottom_at": "zone-boundary point k = (0, 0, 1.5)", "least_direct_gap_eV": 4.08, "least_direct_gap_at": "zone-boundary point k = (0, 0, 1.5)", "band_gap_with_spin_orbit_eV": 3.66, "least_direct_gap_with_spin_orbit_eV": 3.73}, "structure": {"cell": {"a": 5.589, "c": 13.98}, "sites": [["Bi", "3a", 0, 0, 0], ["Bi", "3a", 0, 0, 0.493], ["Mg", "3a", 0, 0, 0.7162], ["Ti", "3a", 0, 0, 0.2173], ["O", "9b", 0.1041, 0.3623, 0.7821], ["O", "9b", 0.1108, 0.7722, 0.2795]], "relaxed_in": "r²SCAN", "starting_structure": "a calculated one from the Materials Project"}, "ground_state": {"method": "r²SCAN", "program": "dft", "energy_above_hull_meV_per_atom": 14, "band_gap_eV": 3.13, "band_gap_with_spin_orbit_eV": 2.85, "magnetic_order": "none"}, "notes_on_the_results": {"on_the_method": {"known_error": "In our tests on 35 oxides of early transition metals to which it gave over 4 eV, HSE06's gap was always wider than the measured one, mostly an edge of absorption, by 1.0 eV on average."}}, "run_times": {"this_property": ["HSE06 single point with band energies, 2 runs (10 atoms): 12 s (3×3×3 k-mesh, bands at 4 k-points) and 16 s (50 k-points, bands at 5 k-points) on 16 vCPUs.", "HSE06+SOC single point with band energies (10 atoms, 3×3×3 k-mesh, bands at 4 k-points): 55 s on 16 vCPUs (AMD EPYC).", "Together these used 22 vCPU-minutes."]}}